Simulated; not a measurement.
{"formula": "In8As", "space_group": "I4/mmm", "property": "Bader charges", "method": {"name": "r²SCAN, with Bader's analysis of the density", "program": "our DFT code", "known_error": "In our tests on over 100 crystals, our DFT code's and VASP's mean charges of an element differed by 0.01 e in the median, and by about 0.3 e at most, in perchlorates, where our DFT code's match a calculation with all the electrons."}, "notes": ["Sites are numbered by element in the order of the structure's list, and are given only where an element's atoms differ by 0.05 e or more.", "A Bader charge is not an oxidation state: in a salt it's usually smaller, and in an alloy it also counts how the atoms share the space.", "Our own script averages the atoms' charges, and gives any maximum of the density on a bond between two like atoms of a non-metal or metalloid to those atoms.", "Electrons between the atoms, as in an electride, count as an atom's unless the density has a maximum there."], "values": {"mean_charges_e": {"In": 0.1, "As": -0.77}, "charges_of_unlike_sites_e": {"In1": 0.05, "In2": 0.14}, "mean_basin_volumes_Å3": {"In": 25.7, "As": 27.1}}, "structure": {"cell": {"a": 9.321, "c": 5.357}, "sites": [["In", "8h", 0.3363, 0.3363, 0], ["In", "8i", 0.3208, 0, 0], ["As", "2a", 0, 0, 0]], "relaxed_in": "r²SCAN", "starting_structure": "a calculated one from the Alexandria database"}, "ground_state": {"method": "r²SCAN", "program": "our DFT code", "energy_above_hull_meV_per_atom": 143, "magnetic_order": "none"}, "run_times": {"this_property": ["Our DFT code, r²SCAN single point with Bader charges (9 atoms, 384 k-points): 38 s on 4 vCPUs (Intel Xeon)."]}}